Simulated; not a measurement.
{"formula": "K3La3TiS8", "space_group": "R-3m", "property": "effective masses", "method": {"name": "r²SCAN+rVV10 without spin–orbit coupling or phonons, as the bare bands' conductivity masses, averaged over each edge's carriers at 300 K", "program": "The DFT code and BoltzTraP2 26.3.1", "known_error": "In our tests against HSE06 with spin–orbit coupling, r²SCAN's mean masses were 8% off for the electrons of 12 semiconductors and 13% off for the holes of nine, which were mostly too light."}, "notes": ["A carrier's mass is the harmonic mean over directions.", "The distance to the next band is the least at one k-point, among the states within 0.1 eV of the edge.", "Spin–orbit coupling splits a degenerate valence top, and can make the holes' density-of-states mass lighter.", "The remaining notes are on the crystal's structure and ground state.", "The gap in r²SCAN+rVV10 is typically 20 to 30% too narrow, by our tests."], "structure": {"cell": {"a": 8.22, "c": 22.055}, "sites": [["K", "9d", 0.5, 0, 0.5], ["La", "9e", 0.5, 0, 0], ["Ti", "3a", 0, 0, 0], ["S", "6c", 0, 0, 0.2614], ["S", "18h", 0.146, 0.854, 0.0636]], "relaxed_in": "r²SCAN+rVV10", "starting_structure": "a calculated one from the Alexandria database"}, "values": {"electron_mass_mₑ": 1.8, "electron_masses_by_direction_mₑ": {"in the ab plane": 1.3, "along c": 9.5}, "electron_density_of_states_mass_mₑ": 1.9, "effective_density_of_conduction_states_at_300_K_per_cm3": 6.7e+19, "conduction_bottom_at": "Γ", "distance_to_the_next_conduction_band_eV": 0.09, "hole_mass_mₑ": 1.4, "hole_masses_by_direction_mₑ": {"in the ab plane": 1.0, "along c": 7.8}, "hole_density_of_states_mass_mₑ": 2.8, "effective_density_of_valence_states_at_300_K_per_cm3": 1.2e+20, "valence_top_at": "Γ", "distance_to_the_next_valence_band_eV": 0.0}, "ground_state": {"method": "r²SCAN+rVV10", "program": "dft", "energy_above_hull_meV_per_atom": 73, "magnetic_order": "none"}, "notes_on_the_results": {"notes": ["Two bands meet at the valence top, to within 5 meV."]}, "run_times": {"this_property": ["r²SCAN+rVV10 single point with band energies (15 atoms, 25 k-points, bands at 19 k-points): 25 s on 4 vCPUs (Intel Xeon).", "r²SCAN+rVV10 single point with band energies, 5 runs (15 atoms, 25 k-points): from 19 s (bands at 92 k-points) to 41 s (bands at 320 k-points) on 16 vCPUs (Intel Xeon), summing to 2.8 min.", "BoltzTraP2, band interpolation and Boltzmann transport (15 atoms, 9 bands, 467 irreducible k-points): 8 s on 4 vCPUs (AMD EPYC).", "Together these used 48 vCPU-minutes."]}}